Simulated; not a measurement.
{"formula": "YScO3", "space_group": "P6_3cm", "property": "point defect", "of": {"defect": "Mg on Sc's site"}, "method": {"name": "r²SCAN supercell at one k-point, searched from several starting structures in PBEsol, relaxed in VASP, given its energies by single points in our DFT code, corrected for its size, and set against HSE06's band edges", "program": "VASP 6.6.1 for the supercells' structures, with our DFT code for their energies, our DFT code for the band edges and the permittivity, and pydefect 0.10.1 for the correction", "known_error": "Twenty-four acceptors' levels were 0.26 eV from measured ones on average, and mostly too deep, and localised holes were up to 0.8 eV too deep; formation energies were 0.5 eV off for Schottky and Frenkel pairs, nearly all in halides, and a like calculation of neutral oxygen vacancies was 0.8 eV off. All those tests but the oxygen vacancies' had VASP's energies for the supercells, and not our DFT code's. The cells weren't relaxed again in our DFT code, which would usually change the energies only slightly. A capture's relaxation and emission peak are more sensitive to that."}, "notes": ["Charges from +1 to −1 were calculated, in a supercell of 90 atoms whose images lie 10.7 Å apart. There, at one mean-value k-point, away from Γ, VASP relaxed ten defect structures with PBEsol, and then, with r²SCAN, the best at each charge that the defect held. A relaxation stops, often at its first step in the second functional, once it is predicted to gain under 4 meV more in the first or 8 meV in the second, and that gain is counted. One that runs out of steps may have up to 50 meV left. The size correction (after Kumagai and Oba) uses a static permittivity of 13.2 to 19.0 by axis.", "The remaining notes are on the crystal's structure and ground state.", "The gap in r²SCAN is typically 20 to 30% too narrow, by our tests."], "caution": "Some of these results are doubtful; see the notes after them.", "values": {"host_band_gap_eV": 4.88, "stable_charges": null, "transition_levels": [{"charges": "+1/0", "above_valence_band_eV": null, "below_conduction_band_eV": null}, {"charges": "0/-1", "above_valence_band_eV": null, "below_conduction_band_eV": null}], "formation_energy_with_fermi_level_at_valence_band_top_eV": {"+1": null, "0": 1.34, "-1": 2.32}, "formation_energy_with_fermi_level_in_mid_gap_eV": -0.12, "growth_for_these_energies": {"favours_the_defect": "most", "chemical_potentials_from_elements_at_0_K_eV": {"Mg": -4.85, "Sc": -7.99}, "in_equilibrium_with": ["the phases into which the crystal would decompose, in its place", "O₂ gas at 1000 K and 1 bar", "solid Sc₂O₃ from the Materials Project", "solid MgO from the Materials Project"]}, "unpaired_electrons": {"+1": null, "0": 1, "-1": 0}, "capture_of_a_carrier": {"charge_before": 0, "captures": "electron", "zero_phonon_line_eV": 3.89, "relaxation_energy_eV": 1.21, "mean_phonon_energy_meV": 52, "huang_rhys_factor": 23.4, "classical_barrier_to_nonradiative_capture_eV": 1.49, "emission_peak_if_radiative_eV": 2.68, "emission_width_at_300_K_eV": 0.68}}, "structure": {"cell": {"a": 6.168, "c": 12.178}, "sites": [["Y", "2a", 0, 0, 0], ["Y", "4b", "1/3", "2/3", 0.0382], ["Sc", "6c", 0.3337, 0, 0.2726], ["O", "2a", 0, 0, 0.2979], ["O", "4b", "1/3", "2/3", 0.2532], ["O", "6c", 0.3081, 0, 0.105], ["O", "6c", 0.3588, 0, 0.4392]], "relaxed_in": "r²SCAN", "starting_structure": "a calculated one from the Materials Project"}, "ground_state": {"method": "r²SCAN", "program": "our DFT code", "energy_above_hull_meV_per_atom": 24, "magnetic_order": "none"}, "notes_on_the_results": {"notes": ["Aligned by the mean electrostatic potential, HSE06's valence-band top lies 0.72 eV below r²SCAN's, and its conduction-band bottom 0.50 eV above r²SCAN's, whose gap is 3.66 eV with the supercell's settings. Unless it is said below, a deep level stays put while those edges move, so its depth changes by that edge's shift.", "The formation energies and levels are from single points in our DFT code with r²SCAN, at the same k-point, on the structures that VASP relaxed: the perfect cell's and the defect's at charges of +1 and −1, and also as the trapped hole distorts it. The elements' energies are our DFT code's too, as the chemical potentials are. The structures, the spins, the orbitals that decide which states count and the relaxation that follows a capture are VASP's. So are r²SCAN's own gap and band edges above, and the energy by which the perfect crystal traps a carrier, which therefore compares only roughly with the energies here.", "The level (+1/0) isn't settled, since if the localised hole comes out too deep, it comes out too near the valence band. At the level (0/−1) the hole is localised on a single O (one with 1 Mg and 3 Y neighbours). Its energy is taken from the orbital that it empties, in the distorted cell with that orbital filled, since r²SCAN would spread it out, and moves with the valence-band top from r²SCAN to HSE06.", "At a charge of −1, it has 5 O at 2.02 to 2.11 Å, where Sc had 5 O at 2.03 to 2.08 Å. At a charge of +1, it has 5 O at 1.90 to 2.12 Å, where Sc had 5 O at 2.03 to 2.08 Å, and lies 0.3 Å off the site, and one O atom has moved 1.1 Å off its site, and two O have formed a bond of 1.53 Å. At a charge of 0 the defect has the localised hole. 70% of its orbital is on one O, with 7% on another O nearby. The first O's bond to Mg, of 2.02 Å, lengthens by 0.03 Å, and its 3 bonds to Y, of 2.29 Å, lengthen by 0.16 Å.", "These energies put the crystal 24 meV per atom above its competing phases of other formulas, which is within the functional's error, so it is taken as level with them, which narrows the chemical potentials' range or fixes them.", "At a charge of 0 the defect can capture an electron from the conduction-band bottom, which frees 3.89 eV. The atoms then move, by 2.6 amu^½ Å in mass-weighted distance, and give 1.21 eV to phonons, so the emission peaks at 2.68 eV. Of that relaxation, 0.33 eV is the correction for the cell's size, mostly for the ions' polarisation beyond it. The motion and its forces are only those within the cell. By the forces that set off that motion, the phonons' mean energy is 52 meV, and so the Huang–Rhys factor is 23. That makes the band 0.59 eV wide at half its height in the cold, and 0.68 eV at 300 K. The two states' parabolas cross 1.5 eV up, which is the classical barrier to capture without light. Any error in HSE06's gap passes into these energies. Stiff modes rule the phonons' mean energy, so the Huang–Rhys factor is a lower bound. The electron is taken from its band's edge, though by this method it first traps itself in this crystal, by perhaps 0.29 eV, which would lower the zero-phonon line by as much. In our tests in GaN, this method's emission peaks were 0.15 to 0.9 eV too low.", "By this method a hole also traps itself in the perfect crystal, by 0.38 eV, so no more than the rest of its depth binds it to the defect.", "O₂ is taken as no richer than at 1000 K and 1 bar, and all else is at 0 K. With the Fermi level less than 2.56 eV below the conduction-band bottom its energy is below zero, so it would form until it had pushed the Fermi level back.", "The charge 0 is stable by only 0.28 eV, which is within this method's error, so it may not be stable at all. This Mg has no valence electron left to give once the defect's charge is −1, so at +1 the further holes are on the host's atoms. Only the nearest neighbours are listed, so longer bonds may be left out. HSE06 often makes so wide a gap too narrow, by a few tenths of an eV or, in the widest, by over 2 eV, so levels may lie further from one edge or both than is given, and one just inside the true gap may be missed. The edges' error also passes into the formation energies of charged states, and of those with a shallow or localised carrier.", "With two or more holes, this defect may have a lower structure than the search found, since two O atoms can then bond, and not every pair was tried. So the values that this is likeliest to change aren't given, and the others are for the structures that were found.", "The remaining notes are on the crystal's structure and ground state.", "Another structure of this formula, one from the Materials Project in space group Pnma, lies 9 meV per atom below the crystal."]}, "run_times": {"this_property": ["Our DFT code, r²SCAN single point (30 atoms, 32 k-points): 16 s on 4 vCPUs (AMD EPYC).", "Our DFT code, HSE06 single point with band energies (30 atoms, 18 k-points, bands at 1 k-point): 80 s on 16 vCPUs (AMD EPYC).", "Our DFT code, r²SCAN single point with band energies (30 atoms, 75 k-points, bands at 4 k-points): 20 s on 4 vCPUs (AMD EPYC).", "Our DFT code, r²SCAN DFPT Γ-point phonons, permittivity and Born charges with their ground state (30 atoms, 32 k-points, further k-points of its own for the field's response): 98 s on 16 vCPUs (AMD EPYC).", "pydefect, finite-size charge corrections, 17 runs: 2 to 3 s each on 4 vCPUs, summing to 46 s.", "Our DFT code, r²SCAN single point, 4 runs (90 atoms, 1 k-point): from 65 s (charged cell) to 94 s on 4 vCPUs (Intel Xeon), summing to 5.4 min.", "Our DFT code, r²SCAN single point with band energies (30 atoms, 75 k-points, bands at 13 k-points): 71 s on 4 vCPUs (Intel Xeon).", "Its runs, timed or not, include those on the perfect crystal, and any on an element, but not those behind its hull of competing phases."]}}